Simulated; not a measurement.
{"formula": "KBaFeF6", "space_group": "P312", "property": "Bader charges", "method": {"name": "r²SCAN+U (U = 2.5 eV on Fe), with Bader's analysis of the density", "program": "our DFT code", "known_error": "In our tests on over 100 crystals, our DFT code's and VASP's mean charges of an element differed by 0.01 e in the median, and by about 0.3 e at most, in perchlorates, where our DFT code's match a calculation with all the electrons."}, "notes": ["A Bader charge is not an oxidation state: in a salt it's usually smaller, and in an alloy it also counts how the atoms share the space.", "Our own script averages the atoms' charges, and gives any maximum of the density on a bond between two like atoms of a non-metal or metalloid to those atoms.", "The remaining notes are on the crystal's structure and ground state.", "In our tests on five chlorides and bromides, the gap in r²SCAN with a U was up to 1.5 eV too narrow. We have tested no fluoride, whose gap may be several eV too narrow.", "r²SCAN+U can choose the wrong magnetic order, or give one to a crystal that really has none."], "caution": "The crystal's structure or ground state is in some doubt; see the notes after the results.", "structure": {"cell": {"a": 5.998, "c": 5.22}, "sites": [["K", "1a", 0, 0, 0], ["Ba", "1d", "1/3", "2/3", 0.5], ["Fe", "1e", "2/3", "1/3", 0], ["F", "6l", 0.4083, 0.0579, 0.7864]], "relaxed_in": "r²SCAN+U (U = 2.5 eV on Fe)", "starting_structure": "a calculated one from the Alexandria database"}, "values": {"mean_charges_e": {"K": 0.89, "Ba": 1.76, "Fe": 2.14, "F": -0.8}, "mean_basin_volumes_Å3": {"K": 18.7, "Ba": 27.3, "Fe": 7.3, "F": 17.1}}, "ground_state": {"method": "r²SCAN+U", "program": "our DFT code", "energy_above_hull_meV_per_atom": 70, "magnetic_order": "antiferromagnetic", "kind_of_order_is_decided_in_this_method": false}, "notes_on_the_results": {"notes": ["The basins leave out 4% of the cell, where the density is under 0.001 electrons per bohr³.", "The remaining notes are on the crystal's structure and ground state.", "The magnetic order is undecided, since the lowest states are too close to rank with confidence.", "The gap depends on the order: in r²SCAN+U and on the same k-points, another state, with a net moment of 5.0 μB per formula unit, has a gap that is 0.13 eV narrower."]}, "run_times": {"this_property": ["Our DFT code, r²SCAN+U single point with Bader charges (18 atoms, 150 k-points, spin-polarised): 26 s on 16 vCPUs (Intel Xeon)."]}}